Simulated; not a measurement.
{"formula": "CuTiF6", "space_group": "C2/c", "property": "Bader charges", "method": {"name": "r²SCAN+U (U = 3 eV on Cu and 1.4 eV on Ti), with Bader's analysis of the density", "program": "our DFT code", "known_error": "In our tests on over 100 crystals, our DFT code's and VASP's mean charges of an element differed by 0.01 e in the median, and by about 0.3 e at most, in perchlorates, where our DFT code's match a calculation with all the electrons."}, "notes": ["A Bader charge is not an oxidation state: in a salt it's usually smaller, and in an alloy it also counts how the atoms share the space.", "Our own script averages the atoms' charges, and gives any maximum of the density on a bond between two like atoms of a non-metal or metalloid to those atoms.", "The remaining notes are on the crystal's structure and ground state.", "In our tests on five chlorides and bromides, the gap in r²SCAN with a U was up to 1.5 eV too narrow. We have tested no fluoride, whose gap may be several eV too narrow.", "r²SCAN+U can choose the wrong magnetic order, or give one to a crystal that really has none.", "With a U, an order of the d orbitals can distort a crystal far more than it really does."], "caution": "The crystal's structure or ground state is in some doubt; see the notes after the results.", "values": {"mean_charges_e": {"Cu": 1.53, "Ti": 2.6, "F": -0.69}, "mean_basin_volumes_Å3": {"Cu": 8.8, "Ti": 6.5, "F": 13.6}}, "structure": {"cell": {"a": 4.934, "b": 8.538, "c": 9.231, "beta": 93.14}, "sites": [["Cu", "4e", 0, 0.3416, 0.25], ["Ti", "4a", 0, 0, 0], ["F", "8f", 0.1392, 0.1594, 0.1193], ["F", "8f", 0.1858, 0.1507, 0.6223], ["F", "8f", 0.2006, 0.4864, 0.1141]], "relaxed_in": "r²SCAN+U (U = 3 eV on Cu and 1.4 eV on Ti)", "starting_structure": "a calculated one from the Alexandria database"}, "ground_state": {"method": "r²SCAN+U", "program": "our DFT code", "energy_above_hull_meV_per_atom": 9, "magnetic_order": "antiferromagnetic"}, "notes_on_the_results": {"notes": ["The remaining notes are on the crystal's structure and ground state.", "The crystal's relaxation began in space group P-31c with 16 atoms in the primitive cell, and didn't keep that symmetry.", "The crystal lies 9 meV per atom above another structure of this formula, one built by analogy in space group P-1."]}, "run_times": {"this_property": ["Our DFT code, r²SCAN+U single point with Bader charges (16 atoms, 192 k-points, spin-polarised): 41 s on 16 vCPUs (AMD EPYC)."]}}